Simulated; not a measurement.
{"formula": "Ni2HfGeO6", "space_group": "R3", "property": "lattice thermal conductivity", "of": {"temperature_K": 300}, "method": {"name": "the phonons' Boltzmann equation with three-phonon, four-phonon and isotope scattering but none by spins, and wave-like tunnelling between branches, on forces from r²SCAN+U", "program": "The DFT code, phono3py 4.13 and FourPhonon 1.3, with our own scripts for the force constants", "known_error": "In our test of r²SCAN near 300 K on 44 crystals that are bonded in three dimensions, it lay typically 13% above single crystals' measured values and 50% above polycrystals', and one in ten was off by a factor of 2. None of those was a metal or a magnet, or held hydrogen."}, "notes": ["The conductivity is a mean over directions, for the perfect lattice as it is at 0 K, whether or not that survives to this temperature.", "The force constants were fitted to the forces in 142 randomly displaced supercells, with Born charges found by perturbation theory with PBEsol+U, on the crystal as relaxed in that, with a U of 6.2 eV on Ni.", "The forces are those of the ferrimagnetic state that was calculated, at 0 K. Heat that the spins carry is left out, and so is their scattering of phonons. That scattering would lower the lattice's part, above all where the spins are disordered. In our test at 300 K, MnF₂, MnO and MnTe, and NiO and Fe₂O₃ with a U, came out at 0.7 to 1.4 times their measured conductivities, but Cr₂O₃ at 3.4 times.", "The strongest bonds set the cubic forces' share, which says little of a loosely held atom.", "The carriers' medians are weighted by the heat that each mode carries, and that of the free path needn't be the product of the other two. These medians follow whichever modes still carry the heat, so more scattering can raise them.", "Branches are counted from the lowest at each wavevector.", "The phonons' mesh has 1,089 wavevectors, and a listed mode's share of the heat is that of all its equivalent wavevectors together. The modes nearest Γ also stand for the longer waves that the mesh misses, so their shares, and those of the lowest frequencies, depend on the mesh.", "Tunnelling between branches is in the conductivity, and is left out of the shares of the heat and of the medians.", "The crystal is taken as perfectly ordered, and any mixing of its elements on one kind of site, as in a solid solution, would usually lower the conductivity, and greatly if their masses differ widely.", "An element's sites are numbered in the order in which the structure lists them.", "The heat capacity and the diffusivity too are the vibrations' alone.", "Wavevectors q are in the reciprocal axes of the conventional cell.", "The values leave out spin–orbit coupling.", "The remaining notes are on the crystal's structure and ground state.", "In our tests on oxides of divalent Mn or Ni, the gap in r²SCAN with a U was mostly too narrow, by up to 1.8 eV.", "r²SCAN+U can choose the wrong magnetic order, or give one to a crystal that really has none."], "structure": {"cell": {"a": 5.088, "c": 13.811}, "sites": [["Ni", "3a", 0, 0, 0], ["Ni", "3a", 0, 0, 0.4951], ["Hf", "3a", 0, 0, 0.2031], ["Ge", "3a", 0, 0, 0.6987], ["O", "9b", 0.0331, 0.335, 0.7646], ["O", "9b", 0.0464, 0.6756, 0.272]], "relaxed_in": "r²SCAN+U (U = 2.4 eV on Ni)", "starting_structure": "a calculated one from the Alexandria database"}, "values": {"conductivity_W_per_m_K": 12, "conductivity_by_axis_W_per_m_K": {"a": 11, "b": 11, "c": 12}, "isotopically_pure_conductivity_W_per_m_K": 12, "conductivity_in_100_nm_grains_W_per_m_K": 5.7, "frequency_below_which_heat_is_carried_in_100_nm_grains_cm-1": {"50%": 87, "90%": 215}, "percent_of_heat_by_the_lowest_three_branches_in_100_nm_grains": 82, "lattice_thermal_diffusivity_mm2_per_s": 3.8, "isochoric_heat_capacity_MJ_per_m3_K": 3.04, "heat_carriers": {"median_free_path_nm": 110, "median_speed_km_per_s": 3.4, "median_lifetime_ps": 24, "percent_of_heat_capacity_that_carries_half_the_heat": 0.39}, "frequency_below_which_heat_is_carried_cm-1": {"50%": 64, "90%": 126}, "percent_of_heat_by_frequency_cm-1": {"0 to 25": 4, "25 to 50": 31, "50 to 75": 28, "75 to 100": 18, "100 to 125": 9, "125 to 150": 1, "150 to 175": 1, "175 to 200": 2, "200 to 225": 2, "over 225": 4}, "percent_of_heat_by_branch": {"1": 32, "2": 27, "3": 32, "4": 1, "5": 1, "6": 1, "7 to 30": 6}, "modes_that_carry_the_most_heat": [{"branch": 3, "at": "q = (1/11, 0, 0)", "equivalent_wavevectors": 6, "frequency_cm-1": 47, "speed_km_per_s": 6.7, "lifetime_ps": 67, "percent_of_heat": 9.5}, {"branch": 3, "at": "q = (0, 0, 1/3)", "equivalent_wavevectors": 2, "frequency_cm-1": 53, "speed_km_per_s": 6.4, "lifetime_ps": 93, "percent_of_heat": 5.4}, {"branch": 1, "at": "q = (1/11, 0, 0)", "equivalent_wavevectors": 6, "frequency_cm-1": 24, "speed_km_per_s": 3.5, "lifetime_ps": 110, "percent_of_heat": 4.2}, {"branch": 2, "at": "q = (1/11, 0, 0)", "equivalent_wavevectors": 6, "frequency_cm-1": 28, "speed_km_per_s": 4.0, "lifetime_ps": 71, "percent_of_heat": 3.7}, {"branch": 1, "at": "q = (1/11, 0, 1/3)", "equivalent_wavevectors": 6, "frequency_cm-1": 37, "speed_km_per_s": 3.4, "lifetime_ps": 99, "percent_of_heat": 3.7}, {"branch": 2, "at": "q = (0, 1/11, 1/3)", "equivalent_wavevectors": 6, "frequency_cm-1": 40, "speed_km_per_s": 3.8, "lifetime_ps": 72, "percent_of_heat": 3.2}, {"branch": 3, "at": "q = (1/11, 0, 1/3)", "equivalent_wavevectors": 6, "frequency_cm-1": 71, "speed_km_per_s": 6.4, "lifetime_ps": 24, "percent_of_heat": 3.1}, {"branch": 1, "at": "q = (0, 1/11, 1/3)", "equivalent_wavevectors": 6, "frequency_cm-1": 37, "speed_km_per_s": 3.4, "lifetime_ps": 83, "percent_of_heat": 3.0}], "heat_capacity_weighted_anharmonic_linewidth_percent_of_frequency": 1.6, "cubic_forces_at_classical_thermal_displacements_percent_of_harmonic": 14, "four_phonon_percent_of_heat_carrying_phonons_scattering": 3, "tunnelling_percent_of_conductivity": 2}, "ground_state": {"method": "r²SCAN+U", "program": "dft", "energy_above_hull_meV_per_atom": 88, "magnetic_order": "ferrimagnetic"}, "notes_on_the_results": {"notes": ["The conductivity would be 3% higher without four-phonon scattering, and unchanged in the relaxation-time approximation.", "Our own correction for the longest sound waves, which phono3py's mesh samples poorly, gives 17% of the conductivity.", "The grains' walls are taken to scatter every phonon. The conductivity in grains includes 0.27 W/(m K) of tunnelling, which was calculated again with the walls' scattering added to the modes' widths.", "By the fitted force constants, the lowest optical mode at Γ is 159 cm⁻¹, moving the atoms mostly along c, with 47% of its kinetic energy on Ni (45% on Ni2) and 41% on Hf; and the lowest mode of the waves that double the cell, at q = (0, 1/2, 1), is 102 cm⁻¹, with 71% of its kinetic energy on Hf and 12% on Ni. A mode can be low because its atoms are heavy, so these shares needn't show which atom is held most loosely.", "A separate calculation of its harmonic spectrum, by frozen waves, found no imaginary mode at its own wavevectors.", "The remaining notes are on the crystal's structure and ground state.", "Its opposed Ni moments are equal, as in an antiferromagnet, and it counts as ferrimagnetic only because no symmetry relates their sites."]}, "run_times": {"this_property": ["Drawing of randomly displaced supercells: 2 s on 4 vCPUs (Intel Xeon).", "r²SCAN+U single point, 114 runs (spin-polarised): from 8 s (40 atoms, 12 k-points) to 49 s (50 atoms, 6 k-points) on 16 vCPUs, summing to 47 min.", "r²SCAN+U single point, 32 runs (spin-polarised): from 42 s (30 atoms, 9 k-points) to 1.8 min (40 atoms, 2×2×2 k-mesh) on 4 vCPUs (Intel Xeon), summing to 32 min.", "PBEsol+U single point, 2 runs (10 atoms, spin-polarised): 17 s (98 k-points) and 43 s (432 k-points) on 4 vCPUs (Intel Xeon).", "PBEsol+U relaxation (10 atoms, 98 k-points, spin-polarised, 6 steps): 26 s on 4 vCPUs (Intel Xeon).", "PBEsol+U single point with band energies (10 atoms, 432 k-points, bands at 92 k-points, spin-polarised): 16 s on 16 vCPUs (Intel Xeon).", "PBEsol+U single point with band energies, 2 runs (10 atoms, 432 k-points, spin-polarised): 41 s (bands at 55 k-points) and 53 s (bands at 45 k-points) on 4 vCPUs (Intel Xeon).", "PBEsol+U DFPT permittivity and Born charges with their ground state (10 atoms, 98 k-points, further k-points of its own for the field's response, spin-polarised): 12 s on 16 vCPUs (AMD EPYC).", "phono3py and FourPhonon, phonon Boltzmann transport with three-phonon scattering and randomly sampled four-phonon processes, after a fit of force constants to given forces (10 atoms, 1,089 three-phonon q-points): 4.2 min on 16 vCPUs (AMD EPYC).", "Together these used 16 vCPU-hours."]}}